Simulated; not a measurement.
{"formula": "Sn2SeS", "space_group": "Pmn2_1", "property": "electronic permittivity and Born charges", "method": {"name": "HSE06 perturbation theory, with the ions held, on the structure from r²SCAN+rVV10", "program": "dft", "known_error": "In our tests of HSE06 on 19 crystals without moments, the electronic permittivity was typically 2% from the measured one, and at worst 35% too low."}, "notes": ["The indices and the reflectance, at normal incidence, hold well below the gap and above the vibrations, and the polarisability is by Clausius and Mossotti's relation. A single permittivity is a mean over directions, and the single index and the reflectance follow from the mean electronic permittivity. The principal indices are listed lowest first, and the birefringence is their spread.", "Tensors have x along a and y in the plane of a and b, and a Born tensor is that of the atom at its site's listed position, with a row for each direction of the field. An element's sites are numbered in the structure's order.", "The structure's stability wasn't tested in HSE06.", "The values leave out spin–orbit coupling."], "caution": "Some of these results are doubtful; see the notes after them.", "structure": {"cell": {"a": 4.038, "b": 11.342, "c": 4.524}, "sites": [["Sn", "2a", 0, 0.1278, 0], ["Sn", "2a", 0, 0.6364, 0.2549], ["Se", "2a", 0, 0.3952, 0.349], ["S", "2a", 0, 0.9019, 0.8756]], "relaxed_in": "r²SCAN+rVV10", "starting_structure": "a calculated one from the Open Quantum Materials Database"}, "values": {"electronic_permittivity": 13.2, "refractive_index": 3.64, "principal_refractive_indices": [3.528, 3.6, 3.781], "birefringence": 0.253, "reflectance_below_the_gap": 0.323, "electronic_polarisability_Å3_per_formula_unit": 19.9, "electronic_permittivity_tensor": [[14.3, 0, 0], [0, 13.0, 0], [0, 0, 12.4]], "born_charges_e": [{"site": "Sn1", "mean": 3.56, "tensor": [[3.66, 0, 0], [0, 4.13, -0.11], [0, 0.83, 2.88]]}, {"site": "Sn2", "mean": 3.59, "tensor": [[4.0, 0, 0], [0, 3.24, 0.19], [0, -0.56, 3.51]]}, {"site": "Se", "mean": -3.54, "tensor": [[-3.9, 0, 0], [0, -3.3, 0.64], [0, 0.64, -3.42]]}, {"site": "S", "mean": -3.6, "tensor": [[-3.76, 0, 0], [0, -4.07, -0.98], [0, -0.76, -2.97]]}]}, "ground_state": {"method": "r²SCAN+rVV10", "program": "dft", "energy_above_hull_meV_per_atom": 5, "magnetic_order": "none"}, "notes_on_the_results": {"notes": ["Those differ slightly, which adds to the error of any difference between the runs, and can by itself fail a check.", "The field's first k-mesh was too coarse, so HSE06's response is from a finer one.", "Light that passes straight through the layers has indices of 3.528 and 3.781, which differ by 0.253.", "Where the gap without exact exchange is narrow or closed, as it is here, HSE06's electronic permittivity can be far off.", "The remaining notes are on the crystal's structure and ground state.", "At its size, the gap in r²SCAN+rVV10 is typically 20 to 40% too narrow, by our tests, and can be under half the real one."]}, "run_times": {"this_property": ["HSE06 single point (8 atoms, 40 k-points): 25 s on 16 vCPUs (Intel Xeon).", "HSE06 DFPT permittivity and Born charges with their ground state (8 atoms, 40 k-points): 14 min on 16 vCPUs (Intel Xeon).", "r²SCAN DFPT permittivity and Born charges with their ground state (8 atoms, 40 k-points): 3.7 min on 4 vCPUs (Intel Xeon).", "r²SCAN DFPT permittivity and Born charges with their ground state (8 atoms, 100 k-points, 440-point k-mesh for the density and further k-points of its own for the field's response): 2.0 min on 16 vCPUs (Intel Xeon).", "HSE06 DFPT permittivity and Born charges with their ground state (8 atoms, 192 k-points, further k-points of its own for the field's response): 14 min on 32 vCPUs (Intel Xeon).", "Together these used 12 vCPU-hours."]}}